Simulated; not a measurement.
{"formula": "Pd3Au3Zn2", "space_group": "P-62m", "property": "plasma frequency and Fermi velocity", "method": {"name": "r²SCAN", "program": "The DFT code and BoltzTraP2 26.3.1", "known_error": "In our tests on 28 metals, its plasma frequencies missed the measured ones by 13% in the median and were mostly too high, most of all in the magnets Fe and FeSn, at 1.7 and 2.6 times the measured."}, "notes": ["BoltzTraP2 interpolated the bands from 168 irreducible k-points. The sums over the Fermi surface are at 300 K, without spin–orbit coupling. The plasma frequency is Drude's, unscreened. All electrons are taken to have one mean free path λ, which isn't calculated. Correlations that make electrons heavier are left out."], "structure": {"cell": {"a": 7.017, "c": 2.93}, "sites": [["Pd", "3f", 0.4, 0, 0], ["Au", "3g", 0.7614, 0, 0.5], ["Zn", "2d", "1/3", "2/3", 0.5]], "relaxed_in": "r²SCAN", "starting_structure": "a calculated one from the Alexandria database"}, "values": {"plasma_frequency_eV": 6.38, "rms_fermi_velocity_1e5_m_per_s": 9.5, "resistivity_times_mean_free_path_1e-16_ohm_m2": 11.9, "lowest_plasma_frequency_eV": 6.27, "highest_plasma_frequency_eV": 6.58, "resistivity_times_mean_free_path_along_best_axis_1e-16_ohm_m2": 10.5, "resistivity_times_mean_free_path_along_worst_axis_1e-16_ohm_m2": 12.7}, "ground_state": {"method": "r²SCAN", "program": "dft", "energy_above_hull_meV_per_atom": 32, "magnetic_order": "none"}, "notes_on_the_results": {"notes": ["The plasma frequency is 6.27 eV in the ab plane and 6.58 along c, with a root mean square of 6.38. On their own k-mesh, these sums have 0.27 states per eV and atom at the Fermi level.", "The resistivity times λ is 12.7 × 10⁻¹⁶ Ω m² in the ab plane and 10.5 along c, with a harmonic mean of 11.9."]}, "run_times": {"this_property": ["r²SCAN single point with band energies, 2 runs (8 atoms, 468 k-points): 21 s (bands at 168 k-points) and 25 s (bands at 72 k-points) on 4 vCPUs (AMD EPYC).", "r²SCAN single point with band energies (8 atoms, 468 k-points, bands at 320 k-points): 19 s on 16 vCPUs (AMD EPYC).", "BoltzTraP2, band interpolation and Boltzmann transport, 2 runs (8 atoms): 13 s (6 bands, 72 irreducible k-points) and 17 s (7 bands, 168 irreducible k-points) on 4 vCPUs (AMD EPYC).", "Together these used 10 vCPU-minutes."]}}